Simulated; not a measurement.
{"formula": "Zn2GaTaN4", "space_group": "Pmn2_1", "property": "second-order optical susceptibility", "method": {"name": "r²SCAN perturbation theory to third order, for the electrons at low frequency with the ions held", "program": "The DFT code, with our own scripts for the figures over directions", "known_error": "In our tests on 17 crystals with gaps over 1.5 eV in r²SCAN, a main entry was typically 15% from the one measured with infrared light and at worst 3 times it, in NaNO₂, and small entries were far rougher."}, "notes": ["The response has local fields but no excitons, and keeps r²SCAN's own gap, which is about 3.0 eV on its k-mesh, though a mesh can miss the band edges.", "d is half of χ⁽²⁾, in Voigt's notation with x, y and z along a, b and c. Symmetry, and Kleinman's at low frequency, gives the entries that aren't listed, and all change sign in the inverted crystal.", "A powder's d is Kurtz and Perry's root mean square over orientations, which ignores phase matching. The largest d is a size, without its sign.", "Miller's ratio is the powder's d over the cube of the mean linear susceptibility.", "The values leave out spin–orbit coupling.", "The remaining notes are on the crystal's structure and ground state.", "The gap in r²SCAN is typically 20 to 30% too narrow, by our tests."], "structure": {"cell": {"a": 6.546, "b": 5.661, "c": 5.277}, "sites": [["Zn", "4b", 0.2498, 0.1685, 0], ["Ga", "2a", 0, 0.6732, -0.0002], ["Ta", "2a", 0, 0.3335, 0.5006], ["N", "2a", 0, 0.3498, 0.134], ["N", "2a", 0, 0.6536, 0.6306], ["N", "4b", 0.2503, 0.1735, 0.6117]], "relaxed_in": "r²SCAN", "starting_structure": "a calculated one from the Alexandria database"}, "values": {"powder_d_pm_per_V": 8.86, "largest_d_with_pump_and_harmonic_polarised_alike_pm_per_V": 15.1, "light_polarised_for_that_d": "along c", "d_pm_per_V": {"d33": -15.1, "d32": 8.9, "d31": 8.01}, "refractive_indices_for_light_polarised": {"along a": 2.435, "along b": 2.408, "along c": 2.499}, "miller_ratio_pm_per_V": 0.071}, "ground_state": {"method": "r²SCAN", "program": "dft", "energy_above_hull_meV_per_atom": 2, "magnetic_order": "none"}, "run_times": {"this_property": ["r²SCAN DFPT Raman tensors and χ⁽²⁾ with their ground state (16 atoms, 3×3×3 k-mesh, 80-point k-mesh for the density and further k-points of its own for the field's response): 1.9 min on 16 vCPUs (AMD EPYC)."]}}